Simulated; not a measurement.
{"formula": "SrPb5Br12", "space_group": "C2/m", "property": "electric field gradients and quadrupole couplings", "method": {"name": "r²SCAN+rVV10", "program": "dft", "known_error": "In our tests on 74 crystals, 83 quadrupole couplings of various elements lay typically 10% from the measured ones, and within 25% four times in five, though small ones can be far off."}, "notes": ["The gradients are for atoms at rest. Vzz is the tensor's principal value of largest size. A coupling is the size of eQVzz/h, for the isotope's tabulated quadrupole moment Q (Stone, IAEA, INDC(NDS)-0833, 2021). A site's number counts its element's sites in the structure's order.", "Spin–orbit coupling is left out, which can move the gradients at and beside Pb. In our tests it moved some heavy elements' by next to nothing, and Bi's in Bi₂Se₃ by over half.", "We haven't compared a gradient at Pb1, Pb2 and Pb3 with measurement, so the known error doesn't cover it.", "The remaining notes are on the crystal's structure and ground state.", "Without spin–orbit coupling, the gap in r²SCAN+rVV10 of a halide of Tl or Pb is typically about 10% too narrow.", "With spin–orbit coupling a gap in r²SCAN+rVV10 is usually too narrow, so it needn't be nearer the real one than the gap without."], "values": {"sites": {"Sr": {"Vzz_1e21_V_per_m2": 2.19, "asymmetry": 0.0, "isotope": "87Sr", "quadrupole_coupling_size_MHz": 16.1, "highest_NQR_line_MHz": 2.69}, "Pb1": {"Vzz_1e21_V_per_m2": 6.67, "asymmetry": 0.05}, "Pb2": {"Vzz_1e21_V_per_m2": 6.6, "asymmetry": 0.0}, "Pb3": {"Vzz_1e21_V_per_m2": 6.67, "asymmetry": 0.02}, "Br1": {"Vzz_1e21_V_per_m2": -2.44, "asymmetry": 0.03, "Vzz_axis": "at 57° to its shortest bond (to Pb)", "isotope": "79Br", "quadrupole_coupling_size_MHz": 18.2, "highest_NQR_line_MHz": 9.09}, "Br2": {"Vzz_1e21_V_per_m2": -7.37, "asymmetry": 0.34, "Vzz_axis": "at 83° to its shortest bond (to Pb)", "isotope": "79Br", "quadrupole_coupling_size_MHz": 55.0, "highest_NQR_line_MHz": 28.1}, "Br3": {"Vzz_1e21_V_per_m2": -7.38, "asymmetry": 0.35, "Vzz_axis": "at 83° to its shortest bond (to Pb)", "isotope": "79Br", "quadrupole_coupling_size_MHz": 55.1, "highest_NQR_line_MHz": 28.1}, "Br4": {"Vzz_1e21_V_per_m2": -2.69, "asymmetry": 0.02, "Vzz_axis": "at 57° to its shortest bond (to Pb)", "isotope": "79Br", "quadrupole_coupling_size_MHz": 20.1, "highest_NQR_line_MHz": 10.0}}}, "structure": {"cell": {"a": 7.703, "b": 13.342, "c": 12.635, "beta": 101.73}, "sites": [["Sr", "2a", 0, 0, 0], ["Pb", "2d", 0, 0.5, 0.5], ["Pb", "4g", 0, 0.3333, 0], ["Pb", "4h", 0, 0.1669, 0.5], ["Br", "4i", 0.1224, 0, 0.3672], ["Br", "4i", 0.2902, 0, 0.8686], ["Br", "8j", 0.2108, 0.1671, 0.1314], ["Br", "8j", 0.1225, 0.3333, 0.3675]], "relaxed_in": "r²SCAN+rVV10", "starting_structure": "a calculated one from the Alexandria database"}, "ground_state": {"method": "r²SCAN+rVV10", "program": "dft", "energy_above_hull_meV_per_atom": 42, "magnetic_order": "none"}, "notes_on_the_results": {"notes": ["By Löwdin's projections, Br2's p orbital along the axis of Vzz holds 1.86 electrons, and the two across it 1.77 each on average; Br3's p orbital along the axis of Vzz holds 1.86 electrons, and the two across it 1.77 each on average; Br4's p orbital along the axis of Vzz holds 1.82 electrons, and the two across it 1.78 each on average. These counts move charge from anions to cations, so they compare only between sites with like neighbours, and to about 0.03 electron. In our tests an imbalance of under 0.2 electron followed the gradient poorly."]}, "run_times": {"this_property": ["r²SCAN+rVV10 single point with electric field gradients (18 atoms, 63 k-points): 21 s on 16 vCPUs (Intel Xeon).", "r²SCAN+rVV10 single point (18 atoms, 63 k-points): 34 s on 16 vCPUs (Intel Xeon).", "Together these used 15 vCPU-minutes."]}}